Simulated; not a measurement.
{"formula": "Mg8PtIn2", "space_group": "Immm", "property": "orbital make-up of the electronic states", "method": {"name": "r²SCAN, with Löwdin's projections of the states", "program": "our DFT code", "known_error": "In our tests on 61 crystals, our DFT code and VASP agreed within 0.05 eV on a centre and 1 point on a share nine times in ten, but another choice of orbitals often changes a share by 10 to 60% of itself, and typically moves a centre by 0.1 eV, or by 0.3 for an early metal's d and 0.7 for a metal's p."}, "notes": ["Our DFT code projects the states on free atoms' orbitals, made orthogonal by Löwdin's method, and our own script averages over energy, so counts and shares are approximate.", "A shell's centre is the mean energy of the middle 80% of its filled states, over all its element's atoms, and its marks are the means around their 10% and 90% points. Its count includes its share of the bonds, so a formally empty shell has one too.", "Energies are from the Fermi level, and states are counted down to −12 eV, or −17 for In 5s and In 5p. A shell may have gaps between its marks, so its centre is a mean and needn't be a level. Weight in a distant band can pull a mark far out, and the centre too.", "Densities of states are of both spins, and are converged to about 5%, except beside narrow peaks and in dips. Those at the Fermi level are averaged over about 0.1 eV, so beside a steep edge they take in its tail.", "These states are calculated without spin–orbit coupling, which would split In 5p and Pt 5d."], "caution": "Some of these results are doubtful; see the notes after them.", "structure": {"cell": {"a": 4.811, "b": 6.743, "c": 14.391}, "sites": [["Mg", "4g", 0, 0.2316, 0], ["Mg", "4i", 0, 0, 0.1804], ["Mg", "8l", 0, 0.2407, 0.3649], ["Pt", "2b", 0, 0.5, 0.5], ["In", "4j", 0.5, 0, 0.3203]], "relaxed_in": "r²SCAN", "starting_structure": "a calculated one from the Alexandria database"}, "values": {"filled_shells": {"Pt 5d": {"electrons_per_atom": 9.5, "centre_eV": -3.56, "lower_mark_eV": -4.1, "upper_mark_eV": -2.6}, "In 5s": {"electrons_per_atom": 1.7, "centre_eV": -5.88, "lower_mark_eV": -7.8, "upper_mark_eV": -2.3}, "In 5p": {"electrons_per_atom": 3.9, "centre_eV": -2.46, "lower_mark_eV": -5.0, "upper_mark_eV": -0.6}}, "states_at_the_fermi_level_per_eV_per_atom": 0.33, "mean_states_per_eV_per_atom_in_ranges_from_the_fermi_level": {"−1.5 to 0 eV": 0.33, "−0.3 to 0 eV": 0.3, "0 to 0.3 eV": 0.31, "0 to 1.5 eV": 0.32}, "shares_at_the_fermi_level_percent": {"In 5p": 34, "In 5s": 3, "Pt 5d": 2, "the rest": 60}, "states_at_the_fermi_level_per_eV_per_atom_of_its_element": {"Pt 5d": 0.087, "In 5s": 0.063, "In 5p": 0.62}}, "ground_state": {"method": "r²SCAN", "program": "our DFT code", "energy_above_hull_meV_per_atom": 14, "magnetic_order": "none"}, "notes_on_the_results": {"notes": ["Within 1.5 eV of the Fermi level the density of states, per eV and atom and averaged over about 0.1 eV, is highest (0.41) at the lower end of that range. Within 1.5 eV of the Fermi level it is lowest (0.28) at +0.70 eV.", "The rest of the states lies in shells that aren't named, such as most elements' outer s, or in no orbital, as between the atoms. At the Fermi level it is so large that the named shells are a poor description. Most metals' empty p shells aren't projected on, so their neighbours' counts and shares take in part of that weight."]}, "run_times": {"this_property": ["Our DFT code, r²SCAN single point with density of states (11 atoms, 8×8×8 k-mesh, 15×15×15 k-mesh for the density of states): 48 s on 16 vCPUs (AMD EPYC)."]}}